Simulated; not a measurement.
{"film": "amorphous InGaZnO₄ (cooled at 3 K/ps)", "defect": "one N in place of an O", "series": "N atoms in place of O in amorphous InGaZnO₄ (cooled at 3 K/ps), from site to site", "method": "Plane-wave PAW DFT in our DFT code, at the one k-point (¼, ¼, ¼) and at the film's own fixed lattice. r²SCAN found the structures, with the middle of a smooth cutoff at 330 eV in the searches and then at 540 eV. HSE06, DD-PBE0 and HISS are single points at those structures, at 510 eV. DD-PBE0 has 1/ε∞ = 0.275 of exact exchange, by the film's calculated ε∞, and HISS is a double range-separated hybrid. An even number of electrons was relaxed without spin, and then tested for a lower magnetic state in r²SCAN, but not in the hybrids. \"HSE06, relaxed\" is no single point, but has each structure converged again in HSE06. At each charge DFT relaxed starting structures about the site. Where a first round of those gave a form of the wanted sort, with an even number of electrons, a learned potential proposed more. The lowest form of that sort was taken, which needn't be the lowest in the cell. Where hops were searched, it then settled, step by step, into any lower minimum that it reaches with its charge kept, either over less than 0.2 eV or, if that minimum is no hop away, by a way no higher than its lowest hop. The film wasn't annealed about it. At −1 it's the ion N³⁻ at the chosen O's site, or within 2.5 Å of it. At 0 that N has one hole, and at +1 it's bonded to a neighbouring O, wherever the two then lie. A lone N with two holes, or one that is bonded to several O, wasn't searched. A single hole counts as trapped if two atoms have at least 0.45 of its spin in r²SCAN, by Hirshfeld's moments. r²SCAN tends to spread a hole, and to distort the film too little about it. It may find none where a hybrid would, and the hybrids' single points may bind one too weakly. That, or a missed form, would make the correlation energy U too low. A formation energy has the Fermi level at the same method's conduction edge, counts N from ½N₂ and O from ½O₂ at rest, and has Kumagai and Oba's correction for a charge's images. A level (q/q′) is the Fermi level at which those charges' lowest forms tie. Unless they say otherwise, levels are counted from the same method's conduction edge in the perfect cell, with its atoms at rest, so a positive one is in the band. The valence edge is that cell's highest filled level, and a level under it means that the holes would rather be in the band. Two charges' forms may lie at different places, and what is calculated from both then includes the energy of that move. The edges are from a 2×2×2 mesh through Γ. Electrons that spread over more than a quarter of the atoms are the band's, and give no value. Atoms' charges and spins, lengths and harmonic wavenumbers are r²SCAN's, the last with all but the defect's own atoms held. A free energy adds the ideal gases, those atoms' modes and an O₂'s spin states, less the chosen O's three modes for each O of the film that those atoms include or replace, and no other change in the film's vibrations or edges. To see whether the glass itself had relaxed, each of r²SCAN's forms was undone and relaxed, which can miss a gain. A form one hop away wasn't, and may include one. It's the end of a hop that was recorded, and others may end lower. In, Ga and Zn count as bonded to O, F or N within 2.65, 2.35 and 2.5 Å, and to Cl within 0.35 more. Two anions are bonded within 2.1 Å, or 2.3 with Cl. A metal's count of O leaves out an added O₂. Its bond to O is broken or made if it passes that length by 0.15 Å on both sides. Coordinates are in Å from the middle of the defect's anions, or from the O that has most of a lone hole, as are a form's distances to the chosen site and to other forms. The film's change leaves out any atom that is added or taken out, with its bonds.", "film's_making": "The film is modelled by 8 cubic, periodic and stoichiometric cells of 168 atoms, with no surface and no hydrogen of their own. A learned potential cooled each from a melt, at 3 K/ps from 1,900 to 700 K, at no pressure. r²SCAN relaxed the cells to zero pressure, though a cube keeps a shear stress of about 1 GPa, and aged them: it put a vacancy (neutral, and +2) or a proton at each O, or a hydride beside each metal atom, relaxed, undid that and relaxed again, and kept any form that was over 0.04 eV lower with no O–O or metal–metal bond. A wider search can still find lower ones. A sputtered or ALD film isn't made so, and its structure may differ.", "known_errors": "At 30 sites of ten such defects in three compositions, r²SCAN's search was repeated with up to twice the starts and other random shakes. Of their 55 forms, 51 kept their energy within 0.05 eV. The other four differed by 0.3 to 0.5 eV (20 to 35% of r²SCAN's mean gap), two each way, so a search can miss a lower form. In cells four times as large, relaxed again in r²SCAN at the lower cutoff and with no new search, 55 formation energies moved by 0.13 eV, and 39 levels by 0.12 (root mean squares; both about 9% of that gap). Those of charged added O, of two holes and of two trapped electrons moved by up to 0.5. At the same structures, 16 r²SCAN levels differed in VASP by 0.04 eV, and 47 formation energies by 0.08 (root mean squares; 3 and 6% of that gap). From each method's conduction edge, 27 two-electron levels of added O, and of N, F or Cl in an O's place, lay on average 0.60 eV higher in r²SCAN than in the RPA with G₀W₀'s edge, and 0.42 higher in HSE06 (20 and 14% of G₀W₀'s gap). DD-PBE0's and HISS's differed from the RPA's by 2 and 4% of it (root mean squares).", "lab_check": "No energy or level of this defect in an amorphous film was compared with a measurement, so those and their trends with composition are unchecked. In crystals, the enthalpies of making Zn₃N₂, GaN and InN from their metals' oxides and N₂, with O₂ given off, were compared with measured ones, at 298 K and with r²SCAN's harmonic modes. HSE06's were 8% too low (0.39 eV for each N; a root mean square), which misses our bar of 0.2 eV, DD-PBE0's 8%, r²SCAN's 6% and HISS's 3%. HSE06's changes between metals were off by 22% of the measured changes, within our bar of 50%. In crystalline ZnO, the (0/−1) level's depth under the conduction edge was compared with a measured optical threshold. HSE06's was 45% too shallow (0.95 eV), which misses our bar of 0.3 eV, r²SCAN's 72%, DD-PBE0's 30% and HISS's 27%, though a threshold can overstate a level's depth. There HSE06 puts most of the neutral form's hole on N, as is observed. The level's change between oxides is unchecked. HSE06's gap of amorphous InGaZnO₄ is 21% under measured ones, and DD-PBE0's and HISS's are 8 to 9% over.", "cell": {"atoms": "In24 Ga24 Zn24 O96", "side_Å": 12.85, "film's_density_g/cm³": 5.88}, "site": "cell 3, site 72 (InGaZn2), an O that was chosen at random, apart from its cell's others", "that_O_in_the_perfect_film": {"its_metals_(and_how_many_O_each_has)": "Ga at 1.88 Å (4 O), Zn at 2.02 Å (4 O), Zn at 2.10 Å (5 O), In at 2.29 Å (6 O)", "Bader_charge_e": -1.3, "electron's_potential_energy_over_the_mean_at_O_eV": -0.1, "atoms_within_3.5_Å_of_it_xyz": "O 0.00 0.00 0.00; Ga -0.05 1.74 0.72; Zn 1.02 0.22 -1.73; Zn -1.71 -1.06 -0.61; In 0.62 -1.18 1.86; O 0.46 1.29 2.51; O 2.45 -0.33 1.48; O -2.67 -0.65 0.96; O 2.35 -1.19 -1.30; O -1.65 2.48 0.30; O -0.79 -2.46 -1.56; O 1.41 2.78 0.29; O -0.12 -0.10 -3.27; O -3.00 0.30 -1.55; O -1.12 -1.58 2.90"}, "cell's_gap_eV": {"r²SCAN": 1.47, "HSE06": 2.58, "DD-PBE0": 3.52, "HISS": 3.5, "HSE06, relaxed": 2.67}, "calculated_static_permittivity_in_the_correction": 12.8, "charges": [{"charge": "+1", "starting_structures": "42", "it_is": "N bonded to an O", "bonds": ["O–N at 1.500 Å"], "its_anions": [{"atom": "O", "its_metals_(and_how_many_O_each_has)": "Zn at 1.99 Å (5 O), In at 2.30 Å (6 O)", "Bader_charge_e": -0.88}, {"atom": "N", "its_metals_(and_how_many_O_each_has)": "Ga at 1.96 Å (3 O), Zn at 1.97 Å (3 O), In at 2.19 Å (5 O)", "Bader_charge_e": -0.88}], "from_the_chosen_site_Å": 1.23, "film's_change": {"furthest_move": "Zn by 1.69 Å", "move_over_0.5_Å": "4 Zn and 3 O", "bonds_broken": "1 Ga–O and 5 Zn–O", "bonds_made": "4 Zn–O"}, "atoms_within_3.5_Å_xyz": "O -0.73 -0.15 0.10; N 0.73 0.15 -0.10; Ga 1.06 2.04 0.29; Zn 1.43 -0.43 -1.85; Zn -1.26 -2.04 -0.18; In 1.76 -0.86 1.54; In -2.25 1.56 -0.11; O -0.05 -1.27 2.52; O 0.22 -2.21 -1.81; O -0.51 2.86 -0.20; Ga -1.71 -0.36 2.35; O 1.61 1.69 2.11; O -1.93 1.45 2.13; O -2.27 0.96 -2.15", "its_own_atoms'_wavenumbers_cm⁻¹": [801, 644, 555, 446, 350, 292], "highest_filled_Kohn–Sham_level,_where_it's_over_the_valence_edge_and_lies_at_the_defect,_from_the_conduction_edge_eV": {"r²SCAN": -1.19, "HSE06": -2.19, "DD-PBE0": -3.12, "HISS": -3.06, "HSE06, relaxed": -2.15}, "formation_energy_eV": {"r²SCAN": 4.56, "HSE06": 4.77, "DD-PBE0": 5.21, "HISS": 5.42, "HSE06, relaxed": 4.78}, "of_which_the_images'_correction_in_r²SCAN_eV": 0.11, "to_add_for_a_free_energy_eV": {"against": "1 bar of N₂ and 0.2 bar of O₂"}}, {"charge": "0", "starting_structures": "7, of which 1 shared their charge with a band, or had no bond to hold it", "its_anions": [{"atom": "N", "its_metals_(and_how_many_O_each_has)": "Ga at 1.93 Å (3 O), Zn at 2.01 Å (3 O), Zn at 2.17 Å (4 O), In at 2.25 Å (5 O)", "Bader_charge_e": -1.22, "spin": 0.64}], "atoms_with_at_least_0.1_of_the_hole's_spin": [{"atom": "N", "its_metals_(and_how_many_O_each_has)": "Ga at 1.93 Å (3 O), Zn at 2.01 Å (3 O), Zn at 2.17 Å (4 O), In at 2.25 Å (5 O)", "Bader_charge_e": -1.22, "spin": 0.64, "is_the_defect's_own_atom": true}], "from_the_chosen_site_Å": 0.06, "film's_change": {"furthest_move": "Zn by 0.11 Å"}, "atoms_within_3.5_Å_xyz": "N 0.00 0.00 0.00; Ga -0.04 1.79 0.72; Zn 0.94 0.25 -1.76; Zn -1.75 -1.11 -0.64; In 0.59 -1.16 1.83; O 2.41 -0.24 1.42; O -2.62 -0.57 0.93; O 0.47 1.39 2.53; O 2.34 -1.12 -1.35; O -0.79 -2.44 -1.62; O -1.64 2.56 0.31; O 1.40 2.86 0.28; O -0.12 -0.04 -3.36; O -2.99 0.34 -1.58; O -1.15 -1.56 2.90", "formation_energy_eV": {"r²SCAN": 4.4, "HSE06": 4.56, "DD-PBE0": 4.58, "HISS": 4.68, "HSE06, relaxed": 4.54}}, {"charge": "−1", "starting_structures": "21", "it_is": "a nitride ion", "its_anions": [{"atom": "N", "its_metals_(and_how_many_O_each_has)": "Ga at 1.87 Å (3 O), Zn at 1.95 Å (3 O), Zn at 1.96 Å (3 O), In at 2.16 Å (5 O)", "Bader_charge_e": -1.55}], "from_the_chosen_site_Å": 0.05, "film's_change": {"furthest_move": "O by 0.18 Å"}, "atoms_within_3.5_Å_xyz": "N 0.00 0.00 0.00; Ga -0.08 1.74 0.68; Zn 0.96 0.23 -1.69; Zn -1.62 -0.93 -0.58; In 0.58 -1.12 1.76; O 0.47 1.37 2.52; O 2.35 -1.20 -1.33; O -2.78 -0.67 0.93; O 2.55 -0.35 1.57; O -0.91 -2.47 -1.56; O -1.69 2.55 0.34; O 1.34 2.87 0.28; O -0.12 -0.07 -3.31; O -3.04 0.34 -1.56; O -1.16 -1.57 2.88", "its_own_atoms'_wavenumbers_cm⁻¹": [673, 571, 504], "highest_filled_Kohn–Sham_level,_where_it's_over_the_valence_edge_and_lies_at_the_defect,_from_the_conduction_edge_eV": {"r²SCAN": -0.53, "HSE06": -1.5, "DD-PBE0": -2.41, "HISS": -2.27, "HSE06, relaxed": -1.58}, "formation_energy_eV": {"r²SCAN": 3.96, "HSE06": 3.71, "DD-PBE0": 3.33, "HISS": 3.47, "HSE06, relaxed": 3.67}, "of_which_the_images'_correction_in_r²SCAN_eV": 0.12, "to_add_for_a_free_energy_eV": {"against": "1 bar of N₂ and 0.2 bar of O₂", "100 °C": -0.04}}], "between_the_charges'_forms_in_r²SCAN_Å": {"+1 and 0": 1.2, "+1 and −1": 1.3, "0 and −1": 0.0}, "levels_from_the_conduction_edge_eV": {"(+1/−1)": {"r²SCAN": -0.3, "HSE06": -0.53, "DD-PBE0": -0.94, "HISS": -0.98, "HSE06, relaxed": -0.55}, "(+1/0)": {"r²SCAN": -0.16, "HSE06": -0.21, "DD-PBE0": -0.64, "HISS": -0.74, "HSE06, relaxed": -0.24}, "(0/−1)": {"r²SCAN": -0.44, "HSE06": -0.85, "DD-PBE0": -1.25, "HISS": -1.22, "HSE06, relaxed": -0.86}}, "those_levels_over_the_valence_edge_eV": {"(+1/−1)": {"r²SCAN": 1.17, "HSE06": 2.06, "DD-PBE0": 2.58, "HISS": 2.52, "HSE06, relaxed": 2.11}, "(+1/0)": {"r²SCAN": 1.31, "HSE06": 2.37, "DD-PBE0": 2.89, "HISS": 2.76, "HSE06, relaxed": 2.42}, "(0/−1)": {"r²SCAN": 1.04, "HSE06": 1.74, "DD-PBE0": 2.27, "HISS": 2.28, "HSE06, relaxed": 1.8}}, "correlation_energy_U,_the_second_electron's_level_less_the_first's_eV": {"r²SCAN": -0.27, "HSE06": -0.64, "DD-PBE0": -0.61, "HISS": -0.48, "HSE06, relaxed": -0.62}, "stablest_of_these_charges_at_the_conduction_edge,_before_any_hop": {"r²SCAN": "−1", "HSE06": "−1", "DD-PBE0": "−1", "HISS": "−1", "HSE06, relaxed": "−1"}, "those_methods_agree_on_it": true, "formation_energy_of_this_site's_bare_vacancy,_before_any_settling_elsewhere,_by_charge_eV": {"+2": {"r²SCAN": 3.26, "HSE06": 3.46, "DD-PBE0": 4.29, "HISS": 4.5, "HSE06, relaxed": 3.5}, "0": {"r²SCAN": 3.96, "HSE06": 3.84, "DD-PBE0": 3.91, "HISS": 4.29, "HSE06, relaxed": 3.82}}, "energy_of_filling_it_from_½N₂,_with_electrons_at_the_conduction_edge_eV": {"from charge 0 to −1": {"r²SCAN": 0.0, "HSE06": -0.13, "DD-PBE0": -0.58, "HISS": -0.83, "HSE06, relaxed": -0.15}, "from charge +2 to −1": {"r²SCAN": 0.7, "HSE06": 0.25, "DD-PBE0": -0.96, "HISS": -1.03, "HSE06, relaxed": 0.18}}, "notes": ["At charge +1, the film doesn't go back once the defect is undone, but in r²SCAN stays 0.36 eV over where it began."], "note_on_the_runs": "A run of rough relaxations has up to four, with the time of all and the steps of the longest.", "run_times": ["rough r²SCAN relaxations of a search, in our DFT code, 34 runs (168 atoms): 87 to 1,810 s each on 4 vCPUs (AMD EPYC, Intel Xeon).", "relaxations with a learned potential, and not DFT, 2 runs (168 atoms): 7 to 8 s each on one shared H100.", "r²SCAN relaxation and single point, in our DFT code, 5 runs (168 atoms): 168 to 1,011 s each on 8 vCPUs (AMD EPYC, Intel Xeon).", "single points in HSE06, DD-PBE0, HISS, with the search for lower states, in our DFT code, 3 runs (168 atoms): 42 to 106 s each on one H100.", "HSE06 relaxation and single point, in our DFT code, 3 runs (168 atoms): 24 to 48 s each on one H100.", "r²SCAN force constants by finite differences, in our DFT code, 3 runs (168 atoms): 272 to 1,133 s each on 8 vCPUs (AMD EPYC, Intel Xeon).", "the molecule N₂ in each method, with its modes, in our DFT code (2 atoms): 189 s on 8 vCPUs (AMD EPYC).", "the molecule O₂ in each method, in our DFT code (2 atoms): 256 s on 8 vCPUs (AMD EPYC).", "rough r²SCAN relaxations of a search, in our DFT code (168 atoms): 49 s on 8 vCPUs (AMD EPYC).", "single points in HSE06, DD-PBE0, HISS, with the search for lower states, in our DFT code (168 atoms): 37 s on one H200.", "HSE06 relaxation and single point, in our DFT code (168 atoms): 23 s on one H200.", "single points in r²SCAN, HSE06, DD-PBE0, HISS, with the search for lower states, in our DFT code (168 atoms): 117 s on one H200.", "single points in HSE06, with the search for lower states, in our DFT code (168 atoms): 40 s on one H200."]}